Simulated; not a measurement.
{"formula": "Li(O2)4", "space_group": "R-3m", "property": "Bader charges", "method": {"name": "r²SCAN+rVV10, with Bader's analysis of the density", "program": "our DFT code", "known_error": "In our tests on over 100 crystals, our DFT code's and VASP's mean charges of an element differed by 0.01 e in the median, and by about 0.3 e at most, in perchlorates, where our DFT code's match a calculation with all the electrons."}, "notes": ["Sites are numbered by element in the order of the structure's list, and are given only where an element's atoms differ by 0.05 e or more.", "A Bader charge is not an oxidation state: in a salt it's usually smaller, and in an alloy it also counts how the atoms share the space.", "Our own script averages the atoms' charges, and gives any maximum of the density on a bond between two like atoms of a non-metal or metalloid to those atoms.", "Electrons between the atoms, as in an electride, count as an atom's unless the density has a maximum there.", "The remaining notes are on the crystal's structure and ground state.", "r²SCAN+rVV10 can give a metal moments that are too large, or that the real one lacks, and can choose the wrong order."], "caution": "The crystal's structure or ground state is in some doubt; see the notes after the results.", "structure": {"cell": {"a": 5.662, "c": 11.28}, "sites": [["Li", "3a", 0, 0, 0], ["O", "6c", 0, 0, 0.4467], ["O", "18h", 0.1653, 0.8347, 0.7784]], "relaxed_in": "r²SCAN+rVV10", "starting_structure": "a calculated one from the Materials Project"}, "values": {"mean_charges_e": {"Li": 0.91, "O": -0.11}, "charges_of_unlike_sites_e": {"O1": 0.0, "O2": -0.15}, "mean_basin_volumes_Å3": {"Li": 3.0, "O": 12.7}}, "ground_state": {"method": "r²SCAN+rVV10", "program": "our DFT code", "energy_above_hull_meV_per_atom": 44, "magnetic_order": "ferrimagnetic", "kind_of_order_is_decided_in_this_method": false}, "notes_on_the_results": {"notes": ["The remaining notes are on the crystal's structure and ground state.", "The crystal's relaxation began in space group P1 with 9 atoms in the primitive cell, and ended within 0.03 Å of the higher symmetry of space group R-3m.", "The crystal's strongest bonds, judged by their lengths, formed chains before its relaxation, and now form a three-dimensional network.", "Learned potentials relaxed some other structures of this formula and put them higher, and DFT didn't calculate them, so one may still be lower.", "The magnetic order is undecided, since the lowest states are too close to rank with confidence.", "The crystal's O₂ or O₃ groups have unpaired electrons, which r²SCAN+rVV10 spreads into a band. The superoxides of K, Rb and Cs are really insulators (Kováčik et al., 2012, arXiv:1206.1423), and this crystal may well be one too."]}, "run_times": {"this_property": ["Our DFT code, r²SCAN+rVV10 single point with Bader charges (9 atoms, 392 k-points, spin-polarised): 31 s on 16 vCPUs (AMD EPYC)."]}}